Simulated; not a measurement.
{"property": "adsorption energy", "adsorbate": "BF3", "adsorbate_name": "boron trifluoride", "adsorbate_formula": "BF3", "surface": "bare Cu(111)", "series": ["Adsorption of compounds of B on bare Cu(111), changing the ligands", "Adsorption of the compounds MF3 on bare Cu(111), changing the central atom M", "Adsorption of BF3 on the close-packed faces of bare metals, changing the metal", "Adsorption of BF3 on the metals, nitrides and oxides that meet in selective deposition, changing the surface"], "definition": "The energy of the slab with one adsorbate, less those of the relaxed clean slab and the free adsorbate, so that a negative one means binding. It has no zero-point, thermal or spin–orbit term.", "method": "Plane-wave PAW DFT, with a dipole correction and Gaussian smearing of 0.2 eV, extrapolated to none. r²SCAN+rVV10 relaxed the slabs at a cutoff of 570 eV with a shifted 2×2 mesh, and their energies are single points with a shifted 4×4 mesh. rev-vdW-DF2 and vdW-DF2 each relaxed the lowest structure and its references again, with no search of its own (so a looser form may be lower in it) and with the slab scaled to its own lattice, at 510 eV (570 for vdW-DF2). The free adsorbate is in a box, at Γ with 0.01 eV of smearing. The DFT code's cutoffs are the middle of a smooth edge, and its single points have its search for lower electronic states. The slab's runs have no spin.", "slab": "The slab was cut from the bulk crystal, with 4 atomic layers. The lowest 2 are held at the bulk's places. Its cell has 64 Cu, and one adsorbate on one side, which is 1.14 per nm².", "search": "The learned potential PET-MAD with D3 and another learned potential proposed poses from 208 starts and 48 further moves. DFT took a few steps in 10 trials, and went on to relax 3. The search was for the whole molecule, and didn't look for its reactions, whose products may lie much lower. Starts were put in contact, so a barrier may lie between the gas and a structure here.", "known_errors": "Against 16 measured energies of NH₃ and small organic molecules on Cu, Ag, Au and Pt, r²SCAN+rVV10 failed our check. It missed them by 0.22 eV on average (31% of their mean), always binding too strongly, and changes between like cases by 0.22 eV (42%). The other methods' errors in the energies were 11% in rev-vdW-DF2, 34% in vdW-DF2 and 55% in RPBE (4 cases). None of those adsorbates had B or F. Against the RPA on its own structures, on Cu, Ru, Mo and TiN, r²SCAN+rVV10 bound molecules more strongly by 0.42 eV on average (44%, in 38 cases), and atoms and radicals by 0.45 eV (12%, in 17). rev-vdW-DF2 did so by 21% and 13%. In 70 random cases, two searches that were at least as thorough as this one differed by over 0.05 eV in five (by up to 1.2 eV, or about 50%), and in a sixth only one of them found a minimum with the molecule whole. So a lower structure is missed in a few per cent or more. In 25 cases, 1.3 to 2 times the area moved the energy by 0.02 eV on average (1%), and 0.19 at most. On ten metallic faces two more held layers moved CO's and O's energies by 0.06 eV on average (2%), and by 0.13 at most.", "adsorption_energy_eV": {"r²SCAN+rVV10": -0.28, "rev-vdW-DF2": -0.17, "vdW-DF2": -0.18}, "agreement": "The 3 functionals agree on the sign. They span 0.11 eV, or 39% of r²SCAN+rVV10's value.", "in_r²SCAN+rVV10": {"geometry": {"about": "A bond here is a distance within 0.4 Å of the sum of two covalent radii, or 0.3 Å with H.", "binding": "No atom of it is within bonding distance of the surface, and it has no ordinary hydrogen bond.", "pair_that_comes_nearest_to_a_bond_ang": {"adsorbate F to surface Cu": 3.08}, "height_of_its_lowest_B_over_the_outermost_Cu_ang": 3.04, "its_most_changed_bonds_free_and_adsorbed_ang": {"B–F": [[1.311, 1.315], [1.311, 1.315], [1.311, 1.315]]}, "largest_move_in_the_slab_but_for_H_ang": {"Cu": 0.0}, "shortest_distance_to_its_periodic_images_ang": 7.79}, "parts_of_the_energy_eV": {"straining_the_slab": 0.0, "straining_the_adsorbate": 0.01, "joining_the_two_in_those_shapes": -0.29}, "rVV10's_term_within_the_whole_eV": -0.17, "bader_charges_e": {"net_on_the_adsorbate's_atoms": -0.07}, "dipole_of_the_free_adsorbate_debye": 0.0, "work_function_clean_and_covered_eV": [4.93, 4.84], "d_band_centre_of_the_clean_site_from_the_fermi_level_eV": {"Cu": -2.6}, "vibrations": {"about": "Harmonic and unscaled. The slab is fixed. Modes against the surface are rough, and those under 100 cm⁻¹ aren't listed.", "free_per_cm": [1465, 1461, 886, 684, 477, 476], "adsorbed_per_cm": [1429, 1428, 871, 621, 467, 467], "change_of_zero_point_energy_on_adsorption_eV": 0.0}, "structure": {"about": "In Å, from the slab's nearest atom, with z along the outward normal.", "cell_ang": [[10.07, 0.0, 0.0], [-5.035, 8.721, 0.0], [0.0, 0.0, 23.0]], "adsorbate": ["B 1.26 0.73 3.05", "F 0.12 0.07 3.07", "F 1.26 2.04 3.07", "F 2.39 0.07 3.07"], "nearest_atoms_of_the_slab": ["Cu 0.00 0.00 0.00", "Cu 2.52 0.00 0.00", "Cu 1.26 2.18 0.00", "Cu -1.26 2.18 0.00", "Cu 1.26 -2.18 0.00", "Cu 3.78 2.18 0.00", "Cu -2.52 0.00 0.00", "Cu 2.52 4.36 0.00", "Cu 0.00 4.36 0.00", "Cu 3.78 -2.18 0.00"]}}, "as_the_other_functionals_relaxed_it": {"rev-vdW-DF2": {"lattice_longer_by_percent": 1.3, "distance_from_its_F_to_Cu_ang": 3.33}, "vdW-DF2": {"lattice_longer_by_percent": 5.4, "distance_from_its_F_to_Cu_ang": 3.45}}, "orbital_levels_from_the_vacuum_eV": {"about": "An empty level within 1.2 eV of the vacuum is left out.", "r²SCAN+rVV10": {"free_adsorbate": {"highest_filled": -10.54}}}, "runs_below": "They are those on the slab with its adsorbate, and any that ran out of memory. The references' had like inputs, and are left out with their warnings. The first steps were stopped after six on purpose, which the DFT code can call a failure.", "run_times": ["relaxations with a learned potential, and not DFT (68 atoms): 12 s on one shared H100.", "search for poses with the learned potential PET-MAD-S 1.6.0 and D3 (68 atoms): 1,112 s on 16 vCPUs (AMD EPYC).", "r²SCAN+rVV10 first steps from several poses in the DFT code, 3 runs (68 atoms): 376 to 735 s each on 8 vCPUs (AMD EPYC).", "r²SCAN+rVV10 relaxation, 2 runs (68 atoms): 137 to 228 s each on 8 vCPUs (AMD EPYC).", "r²SCAN+rVV10 forces at displaced structures, for vibrations, in the DFT code (68 atoms): 1,176 s on 8 vCPUs (AMD EPYC).", "r²SCAN+rVV10 single point (68 atoms): 950 s on 8 vCPUs (Intel Xeon).", "rev-vdW-DF2 relaxation (68 atoms): 175 s on 8 vCPUs (AMD EPYC).", "rev-vdW-DF2 single point (68 atoms): 69 s on 16 vCPUs (AMD EPYC).", "vdW-DF2 relaxation (68 atoms): 286 s on 8 vCPUs (AMD EPYC).", "vdW-DF2 single point (68 atoms): 84 s on 16 vCPUs (AMD EPYC)."]}